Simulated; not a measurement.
{"formula": "Rb2Cr(SO4)2·6H2O", "space_group": "P2_1/c", "property": "electric field gradients and quadrupole couplings", "method": {"name": "r²SCAN+U (U = 1 eV on Cr)", "program": "dft", "known_error": "In our tests on 74 crystals, none a known magnet or with a U, 83 quadrupole couplings lay typically 10% from the measured ones, but small ones can be far off, and in four salts with nearly degenerate d orbitals Fe's Mössbauer splittings were mostly 1.6 to 3 times too large."}, "notes": ["The gradients are for atoms at rest. Vzz is the tensor's principal value of largest size. A coupling is the size of eQVzz/h, for the isotope's tabulated quadrupole moment Q (Stone, IAEA, INDC(NDS)-0833, 2021). A site's number counts its element's sites in the structure's order.", "The gradients are those of the magnetic state, whose order, uneven filling of the orbitals or slight distortion can give a site a gradient or an asymmetry that the structure's symmetry forbids. Where it makes a site's atoms differ, the largest is given. An NQR line leaves out the hyperfine field of that order, which would split it.", "Our tests had no ²H. Where water or a CH₃, NH₃ or NH₄ group turns, a measured coupling is an average, and can be far smaller.", "The remaining notes are on the crystal's structure and ground state.", "In our tests on oxides, the gap in r²SCAN with a U missed measured ones by 0.5 eV on average, and was about as often too wide as too narrow.", "r²SCAN+U can choose the wrong magnetic order, or give one to a crystal that really has none."], "caution": "Some of these results are doubtful; see the notes after them.", "structure": {"cell": {"a": 6.258, "b": 12.404, "c": 9.311, "beta": 104.83}, "sites": [["Rb", "4e", 0.3444, 0.1519, 0.6186], ["Cr", "2a", 0, 0, 0], ["H", "4e", 0.0186, 0.6972, 0.6771], ["H", "4e", 0.0833, 0.6063, 0.7962], ["H", "4e", 0.0866, 0.1225, 0.2392], ["H", "4e", 0.3186, 0.0903, 0.2086], ["H", "4e", 0.3222, 0.6447, 0.5322], ["H", "4e", 0.3376, 0.5654, 0.4023], ["S", "4e", 0.2787, 0.6357, 0.1096], ["O", "4e", 0.019, 0.1239, 0.7996], ["O", "4e", 0.0605, 0.6667, 0.1331], ["O", "4e", 0.1632, 0.1091, 0.1611], ["O", "4e", 0.2492, 0.5724, 0.9719], ["O", "4e", 0.2935, 0.57, 0.4965], ["O", "4e", 0.4017, 0.5684, 0.2369], ["O", "4e", 0.4112, 0.7339, 0.1029]], "relaxed_in": "r²SCAN+U (U = 1 eV on Cr)", "starting_structure": "a measured one from the Crystallography Open Database"}, "values": {"sites": {"Rb": {"Vzz_1e21_V_per_m2": -1.48, "asymmetry": 0.83, "Vzz_axis": "at 89° to its shortest bond (to O)", "isotope": "87Rb", "quadrupole_coupling_size_MHz": 4.79, "highest_NQR_line_MHz": 2.66}, "Cr": {"Vzz_1e21_V_per_m2": -5.42, "asymmetry": 0.21, "isotope": "53Cr", "quadrupole_coupling_size_MHz": 19.7, "highest_NQR_line_MHz": 9.9}, "H1": {"Vzz_1e21_V_per_m2": 3.5, "asymmetry": 0.11, "isotope": "2H", "quadrupole_coupling_size_MHz": 0.242, "highest_NQR_line_MHz": 0.188}, "H2": {"Vzz_1e21_V_per_m2": 3.4, "asymmetry": 0.11, "isotope": "2H", "quadrupole_coupling_size_MHz": 0.235, "highest_NQR_line_MHz": 0.182}, "H3": {"Vzz_1e21_V_per_m2": 3.34, "asymmetry": 0.12, "isotope": "2H", "quadrupole_coupling_size_MHz": 0.231, "highest_NQR_line_MHz": 0.18}, "H4": {"Vzz_1e21_V_per_m2": 3.11, "asymmetry": 0.12, "isotope": "2H", "quadrupole_coupling_size_MHz": 0.215, "highest_NQR_line_MHz": 0.168}, "H5": {"Vzz_1e21_V_per_m2": 3.14, "asymmetry": 0.13, "isotope": "2H", "quadrupole_coupling_size_MHz": 0.217, "highest_NQR_line_MHz": 0.17}, "H6": {"Vzz_1e21_V_per_m2": 3.15, "asymmetry": 0.13, "isotope": "2H", "quadrupole_coupling_size_MHz": 0.218, "highest_NQR_line_MHz": 0.171}, "S": {"Vzz_1e21_V_per_m2": -0.91, "asymmetry": 0.58, "isotope": "33S", "quadrupole_coupling_size_MHz": 1.52, "highest_NQR_line_MHz": 0.803}, "O1": {"Vzz_1e21_V_per_m2": -12.8, "asymmetry": 0.84, "isotope": "17O", "quadrupole_coupling_size_MHz": 7.93, "highest_NQR_line_MHz": 2.15}, "O2": {"Vzz_1e21_V_per_m2": 13.7, "asymmetry": 0.08, "isotope": "17O", "quadrupole_coupling_size_MHz": 8.46, "highest_NQR_line_MHz": 2.54}, "O3": {"Vzz_1e21_V_per_m2": -12.5, "asymmetry": 0.79, "isotope": "17O", "quadrupole_coupling_size_MHz": 7.71, "highest_NQR_line_MHz": 2.11}, "O4": {"Vzz_1e21_V_per_m2": 13.3, "asymmetry": 0.07, "isotope": "17O", "quadrupole_coupling_size_MHz": 8.26, "highest_NQR_line_MHz": 2.47}, "O5": {"Vzz_1e21_V_per_m2": -12.9, "asymmetry": 0.68, "isotope": "17O", "quadrupole_coupling_size_MHz": 8.0, "highest_NQR_line_MHz": 2.23}, "O6": {"Vzz_1e21_V_per_m2": 13.5, "asymmetry": 0.13, "isotope": "17O", "quadrupole_coupling_size_MHz": 8.37, "highest_NQR_line_MHz": 2.5}, "O7": {"Vzz_1e21_V_per_m2": 13.4, "asymmetry": 0.09, "isotope": "17O", "quadrupole_coupling_size_MHz": 8.31, "highest_NQR_line_MHz": 2.49}}}, "ground_state": {"method": "r²SCAN+U", "program": "dft", "energy_above_hull_meV_per_atom": 26, "magnetic_order": "ferromagnetic", "kind_of_order_is_decided_in_this_method": false}, "notes_on_the_results": {"notes": ["Where the asymmetry is near 1, Vzz's sign and axis say little.", "The remaining notes are on the crystal's structure and ground state.", "The magnetic order is undecided, since the lowest states are too close to rank with confidence.", "The electrons with a U may settle in several states, and this is the lowest that a search found in this cell."]}, "run_times": {"this_property": ["r²SCAN+U single point with electric field gradients (62 atoms, 72 k-points, spin-polarised): 93 s on 16 vCPUs (Intel Xeon)."]}}